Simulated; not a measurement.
{"formula": "Na3BiO3", "space_group": "I-43m", "property": "large polarons", "method": {"name": "r²SCAN, by Fröhlich's model and Feynman's solution of it, from the band masses, the Born charges and the vibrations at Γ", "program": "dft", "known_error": "In our tests on six simple semiconductors and halides, the electrons' coupling lay within 20% of the value that follows from measurements in five (listed by Devreese, arXiv:cond-mat/0004497) and was half of it in CuCl (whose measured phonon we took from memory), and holes, edges of d or f bands and compounds of Pb, Bi or Po weren't tested."}, "notes": ["Spin–orbit coupling is left out. Where an edge is made of the levels of Bi, other than s levels, it can change that carrier's mass severalfold, and the other values change with the mass.", "Masses are in electron masses, at the polar phonons' energy from each band edge, and α is the Fröhlich coupling. The model leaves out short-range forces, which can trap a carrier whatever its α.", "The remaining notes are on the crystal's structure and ground state.", "With spin–orbit coupling a gap in r²SCAN is usually too narrow, so it needn't be nearer the real one than the gap without."], "caution": "Some of these results are doubtful; see the notes after them.", "structure": {"cell": {"a": 9.606}, "sites": [["Na", "24g", 0.1229, 0.1229, 0.4021], ["Bi", "8c", 0.3575, 0.3575, 0.3575], ["O", "24g", 0.1289, 0.1289, 0.6436]], "relaxed_in": "r²SCAN", "starting_structure": "a calculated one from the Materials Project"}, "values": {"electron_frohlich_coupling": 6.27, "electron_polaron_binding_meV": null, "electron_polaron_mass_m_e": null, "hole_frohlich_coupling": 6.89, "hole_polaron_binding_meV": null, "hole_polaron_mass_m_e": null, "mean_longitudinal_polar_phonon_meV": 51}, "ground_state": {"method": "r²SCAN", "program": "dft", "energy_above_hull_meV_per_atom": 0, "magnetic_order": "none"}, "notes_on_the_results": {"notes": ["ε∞ is 3.33 and ε₀ is 6.65, and 1/ε∞ − 1/ε₀, as a mean over directions, is 0.150. The longitudinal polar modes that screen most lie between 32 and 78 meV.", "Electrons, at H: the conductivity mass is 6.1, and α uses ⟨√m⟩² = 6.3, over 3 bands. Summed over the polar modes, α is 6.27, and with a mean phonon of 51 meV the length √(ħ/2mω) is 3.4 Å. The polaron is bound by 363 meV, and its mass is 78. The bands' mixing, which is left out, would make the polaron heavier. By direction and band, the masses run from about 2.5 to 46 or more, so one mass stands for them only roughly. The polaron's binding and mass count as no value, since so strongly coupled a carrier may well trap itself and hop, which a large polaron's model doesn't describe.", "Holes, at Γ: the conductivity mass is 9.6, and α uses ⟨√m⟩² = 7.6, over 3 bands. Summed over the polar modes, α is 6.89, and with a mean phonon of 51 meV the length √(ħ/2mω) is 3.1 Å. The polaron is bound by 407 meV, and its mass is 150. The bands' mixing, which is left out, would make the polaron heavier. By direction and band, the masses run from about 0.71 to 32 or more, so one mass stands for them only roughly. The polaron's binding and mass count as no value, since so strongly coupled a carrier may well trap itself and hop, which a large polaron's model doesn't describe.", "The remaining notes are on the crystal's structure and ground state.", "Learned potentials relaxed some other structures of this formula and put them higher, and DFT didn't calculate them, so one may still be lower.", "Without spin–orbit coupling, a wide gap in r²SCAN of an oxide of Bi is typically within about 10% of the measured edge of absorption."]}, "run_times": {"this_property": ["r²SCAN DFPT Γ-point phonons, permittivity and Born charges with their ground state (28 atoms, 3×3×3 k-mesh, further k-points of its own for the field's response): 87 s on 16 vCPUs (Intel Xeon).", "r²SCAN single point with band energies, 2 runs (28 atoms, 3×3×3 k-mesh, bands at 49 k-points): 32 to 34 s each on 16 vCPUs (Intel Xeon).", "Together these used 41 vCPU-minutes."]}}